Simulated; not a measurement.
{"formula": "KInS2", "space_group": "C2/c", "property": "an insulator's quasiparticle gap, as photoemission measures it", "method": {"name": "a repeat of G₀W₀, starting from the crystal as relaxed in r²SCAN+rVV10", "program": "VASP 6.6.1", "settings": {"start": "r²SCAN"}, "as_run": ["VASP couldn't repeat G₀W₀ from r²SCAN. Its runs for the basis gave no result. GW on this cell needed more memory than we give it."], "the_first_calculation_in_general": "One step of many-body perturbation theory corrects a starting functional's band edges for screened exchange and correlation. Excitons, phonons and spin–orbit coupling, which usually lower absorption edges, are left out. Started from r²SCAN it averaged 0.1 eV above 24 simple solids' measured gaps, and started from HSE06 0.3, scattering by 0.2. From r²SCAN, shallow filled d levels left gaps too narrow, by 1.4 eV in CuCl and 0.5 in ZnO, probably partly because our basis is incomplete. Our DFT code calculates the quasiparticle levels. Our own scripts extrapolate them in plane waves and k-points, interpolate the corrections onto the crystal's denser bands, and for heavy atoms may estimate spin–orbit coupling from its effect in r²SCAN."}, "structure": {"cell": {"a": 10.991, "b": 10.99, "c": 14.999, "beta": 101.72}, "sites": [["K", "8f", 0.0412, 0.1966, 0.3819], ["K", "8f", 0.2089, 0.4506, 0.1195], ["In", "8f", 0.0992, 0.1827, 0.6549], ["In", "8f", 0.1497, 0.4309, 0.8479], ["S", "4e", 0, 0.4336, 0.25], ["S", "4e", 0, 0.9536, 0.25], ["S", "8f", 0.0443, 0.3146, 0.9494], ["S", "8f", 0.2008, 0.0627, 0.5522], ["S", "8f", 0.2387, 0.1959, 0.2447]], "relaxed_in": "r²SCAN+rVV10", "starting_structure": "a measured one from the Crystallography Open Database"}, "values": {}, "notes_on_the_results": {"notes": ["VASP couldn't repeat G₀W₀ from r²SCAN. Its runs for the basis gave no result. GW on this cell needed more memory than we give it.", "On its main run's k-points VASP gives 3.63 eV and our DFT code 3.61. VASP's figure is set aside, since the two codes' PAW files differ in so small a basis."]}, "run_times": {"this_calculation": ["VASP, G₀W₀@r²SCAN quasiparticle energies with their ground state, 2 runs (32 atoms, 1 k-point): 24 min (2,340 bands, 105 eV screening cutoff) and 41 min (2,160 bands, 100 eV screening cutoff) on 60 vCPUs.", "VASP, G₀W₀@r²SCAN quasiparticle energies with their ground state, out of memory (32 atoms, 1 k-point, 165 eV screening cutoff): 47 s on 60 vCPUs (Intel Xeon).", "Together these used 65 vCPU-hours."]}}